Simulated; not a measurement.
{"formula": "Cu3TiO4", "space_group": "Pnnm", "property": "altermagnetism and spin splitting", "method": {"name": "r²SCAN+U (U = 3 eV on Cu and 1.4 eV on Ti)", "program": "dft", "known_error": "Its classing of a given order agreed with a second analysis for all 137 antiferromagnets in our tests, so it is as sure as the calculated order and structure."}, "notes": ["The remaining notes are on the crystal's structure and ground state.", "In our tests on ten oxides and oxychlorides of divalent Cu, the gap in r²SCAN with a U missed measured ones by 0.4 eV on average, and was from 1.0 too narrow to 0.4 too wide.", "r²SCAN+U can choose the wrong magnetic order, or give one to a crystal that really has none."], "values": {"is_altermagnet": false, "largest_spin_moment_within_a_sphere_μB": 0.68, "best_other_order_less_best_altermagnet_meV_per_magnetic_atom": -2.1}, "structure": {"cell": {"a": 5.652, "b": 11.27, "c": 2.945}, "sites": [["Cu", "2a", 0, 0, 0], ["Cu", "4g", 0.3596, 0.2631, 0], ["Ti", "2c", 0, 0.5, 0], ["O", "4g", 0.3219, 0.4257, 0], ["O", "4g", 0.399, 0.1014, 0]], "relaxed_in": "r²SCAN+U (U = 3 eV on Cu and 1.4 eV on Ti)", "starting_structure": "a calculated one from the Materials Project"}, "ground_state": {"method": "r²SCAN+U", "program": "dft", "energy_above_hull_meV_per_atom": 20, "magnetic_order": "antiferromagnetic"}, "notes_on_the_results": {"notes": ["In the calculated order, spins are parallel out to 2.94 Å, and opposed in all of the Cu1–Cu1 pairs at 5.65 Å and in none at 5.89 Å. An element's sites are numbered as they come in the structure. The real crystal's pattern can be another.", "It isn't an altermagnet, since a translation takes one spin's atoms to the other's, which makes the two spins' bands the same at every k-point. Of the orders that were searched, the best altermagnet lies 2.1 meV per magnetic atom higher.", "The remaining notes are on the crystal's structure and ground state.", "The crystal's relaxation began in space group P2_1/c with 16 atoms in the primitive cell, and ended within 0.03 Å of the higher symmetry of space group Pnnm."]}}